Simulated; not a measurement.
{"formula": "Ba2SrCu2HgO6", "space_group": "P4/mmm", "property": "electric field gradients and quadrupole couplings", "method": {"name": "r²SCAN+U (U = 3 eV on Cu)", "program": "dft", "known_error": "These runs use the DFT code's usual PAW data, as the ground state did."}, "notes": ["The gradients are for atoms at rest. Vzz is the tensor's principal value of largest size. A coupling is the size of eQVzz/h, for the isotope's tabulated quadrupole moment Q (Stone, IAEA, INDC(NDS)-0833, 2021). A site's number counts its element's sites in the structure's order.", "Spin–orbit coupling is left out, which can move the gradients at and beside Hg. In our tests it moved some heavy elements' by next to nothing, and Bi's in Bi₂Se₃ by over half.", "We haven't compared a gradient at Hg with measurement, so the known error doesn't cover it.", "The gradients are those of the magnetic state, whose order, uneven filling of the orbitals or slight distortion can give a site a gradient or an asymmetry that the structure's symmetry forbids. Where it makes a site's atoms differ, the largest is given. An NQR line leaves out the hyperfine field of that order, which would split it.", "The remaining notes are on the crystal's structure and ground state.", "In our tests on ten oxides and oxychlorides of divalent Cu, the gap in r²SCAN with a U missed measured ones by 0.4 eV on average, and was from 1.0 too narrow to 0.4 too wide.", "r²SCAN+U can choose the wrong magnetic order, or give one to a crystal that really has none."], "caution": "The crystal's structure or ground state is in some doubt; see the notes after the results.", "structure": {"cell": {"a": 3.911, "c": 13.006}, "sites": [["Ba", "2g", 0, 0, 0.2761], ["Sr", "1a", 0, 0, 0], ["Cu", "2h", 0.5, 0.5, 0.1308], ["Hg", "1d", 0.5, 0.5, 0.5], ["O", "2h", 0.5, 0.5, 0.3482], ["O", "4i", 0, 0.5, 0.1319]], "relaxed_in": "r²SCAN+U (U = 3 eV on Cu)", "starting_structure": "a calculated one from the Alexandria database"}, "values": {"sites": {"Ba": {"Vzz_1e21_V_per_m2": 5.54, "asymmetry": 0.0, "isotope": "137Ba", "quadrupole_coupling_size_MHz": 31.6, "highest_NQR_line_MHz": 15.8}, "Sr": {"Vzz_1e21_V_per_m2": -6.21, "asymmetry": 0.0, "isotope": "87Sr", "quadrupole_coupling_size_MHz": 45.8, "highest_NQR_line_MHz": 7.64}, "Cu": {"Vzz_1e21_V_per_m2": -4.5, "asymmetry": 0.0, "isotope": "63Cu", "quadrupole_coupling_size_MHz": 24.0, "highest_NQR_line_MHz": 12.0}, "Hg": {"Vzz_1e21_V_per_m2": -78.9, "asymmetry": 0.0, "Vzz_axis": "along c (towards a neighbouring O)", "isotope": "201Hg", "quadrupole_coupling_size_MHz": 739, "highest_NQR_line_MHz": 369}, "O1": {"Vzz_1e21_V_per_m2": 14.3, "asymmetry": 0.0, "isotope": "17O", "quadrupole_coupling_size_MHz": 8.83, "highest_NQR_line_MHz": 2.65}, "O2": {"Vzz_1e21_V_per_m2": 11.6, "asymmetry": 0.47, "isotope": "17O", "quadrupole_coupling_size_MHz": 7.2, "highest_NQR_line_MHz": 2.07}}}, "ground_state": {"method": "r²SCAN+U", "program": "dft", "energy_above_hull_meV_per_atom": 3, "magnetic_order": "antiferromagnetic"}, "notes_on_the_results": {"notes": ["The remaining notes are on the crystal's structure and ground state.", "The electrons with a U may settle in several states, and this is the lowest that a search found in this cell."]}, "run_times": {"this_property": ["r²SCAN+U single point with electric field gradients (24 atoms, 100 k-points, spin-polarised): 50 s on 4 vCPUs (Intel Xeon)."]}}